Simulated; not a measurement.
{"formula": "CaAg2Au", "space_group": "Cmcm", "property": "plasma frequency and Fermi velocity", "method": {"name": "r²SCAN", "program": "The DFT code and BoltzTraP2 26.3.1", "known_error": "In our tests on 28 metals, its plasma frequencies missed the measured ones by 13% in the median and were mostly too high, most of all in the magnets Fe and FeSn, at 1.7 and 2.6 times the measured."}, "notes": ["BoltzTraP2 interpolated the bands from 505 irreducible k-points. The sums over the Fermi surface are at 300 K, without spin–orbit coupling. The plasma frequency is Drude's, unscreened. All electrons are taken to have one mean free path λ, which isn't calculated. Correlations that make electrons heavier are left out."], "structure": {"cell": {"a": 4.467, "b": 10.227, "c": 7.526}, "sites": [["Ca", "4c", 0, 0.0742, 0.25], ["Ag", "8f", 0, 0.3716, 0.0589], ["Au", "4c", 0, 0.7806, 0.25]], "relaxed_in": "r²SCAN", "starting_structure": "a calculated one from the Alexandria database"}, "values": {"plasma_frequency_eV": 4.81, "rms_fermi_velocity_1e5_m_per_s": 7.9, "resistivity_times_mean_free_path_1e-16_ohm_m2": 17.8, "lowest_plasma_frequency_eV": 3.61, "highest_plasma_frequency_eV": 5.97, "resistivity_times_mean_free_path_along_best_axis_1e-16_ohm_m2": 12.6, "resistivity_times_mean_free_path_along_worst_axis_1e-16_ohm_m2": 27.3}, "ground_state": {"method": "r²SCAN", "program": "dft", "energy_above_hull_meV_per_atom": 43, "magnetic_order": "none"}, "notes_on_the_results": {"notes": ["The plasma frequency is 5.97 eV along c, 4.55 along a and 3.61 along b, with a root mean square of 4.81. On their own k-mesh, these sums have 0.30 states per eV and atom at the Fermi level.", "The resistivity times λ is 12.6 × 10⁻¹⁶ Ω m² along c, 19.2 along a and 27.3 along b, with a harmonic mean of 17.8."]}, "run_times": {"this_property": ["r²SCAN single point with band energies (8 atoms, 288 k-points, bands at 90 k-points): 31 s on 4 vCPUs (Intel Xeon).", "r²SCAN single point with band energies, 4 runs (8 atoms, 288 k-points): from 9 s (bands at 505 k-points) to 13 s (bands at 320 k-points) on 16 vCPUs (AMD EPYC), summing to 44 s.", "BoltzTraP2, band interpolation and Boltzmann transport, 3 runs (8 atoms, 5 bands): from 7 s (228 irreducible k-points) to 8 s (90 irreducible k-points) on 4 vCPUs (Intel Xeon), summing to 22 s.", "Together these used 15 vCPU-minutes."]}}